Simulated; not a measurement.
{"formula": "Ca3AlN3", "space_group": "Cmce", "property": "lattice thermal conductivity", "of": {"temperature_K": 300}, "method": {"name": "the phonons' Boltzmann equation with three-phonon, four-phonon and isotope scattering, and wave-like tunnelling between branches, on forces from r²SCAN", "program": "The DFT code, phono3py 4.13 and FourPhonon 1.3, with our own scripts for the force constants", "known_error": "In our test of r²SCAN near 300 K on 44 crystals that are bonded in three dimensions, it lay typically 13% above single crystals' measured values and 50% above polycrystals', and one in ten was off by a factor of 2."}, "notes": ["The crystal is taken as perfectly ordered, and any mixing of its elements on one kind of site, as in a solid solution, would usually lower the conductivity, and greatly if their masses differ widely.", "The conductivity is a mean over directions, for the perfect lattice as it is at 0 K, whether or not that survives to this temperature.", "The force constants were fitted to the forces in 50 randomly displaced supercells, with Born charges found by perturbation theory with r²SCAN.", "The strongest bonds set the cubic forces' share, which says little of a loosely held atom.", "The carriers' medians are weighted by the heat that each mode carries, and that of the free path needn't be the product of the other two. These medians follow whichever modes still carry the heat, so more scattering can raise them.", "Branches are counted from the lowest at each wavevector.", "The phonons' mesh has 210 wavevectors, and a listed mode's share of the heat is that of all its equivalent wavevectors together. The modes nearest Γ also stand for the longer waves that the mesh misses, so their shares, and those of the lowest frequencies, depend on the mesh.", "Tunnelling between branches is in the conductivity, and is left out of the shares of the heat and of the medians.", "An element's sites are numbered in the order in which the structure lists them.", "Wavevectors q are in the reciprocal axes of the conventional cell.", "The remaining notes are on the crystal's structure and ground state.", "The gap in r²SCAN is typically 20 to 30% too narrow, by our tests."], "caution": "The crystal's structure or ground state is in some doubt; see the notes after the results.", "structure": {"cell": {"a": 14.91, "b": 5.514, "c": 9.682}, "sites": [["Ca", "8f", 0, 0.1288, 0.1615], ["Ca", "16g", 0.1814, 0.1458, 0.8645], ["Al", "8d", 0.4133, 0, 0], ["N", "8f", 0, 0.2034, 0.4074], ["N", "16g", 0.1567, 0.205, 0.6166]], "relaxed_in": "r²SCAN", "starting_structure": "a calculated one from the Alexandria database"}, "values": {"conductivity_W_per_m_K": 4.5, "conductivity_by_axis_W_per_m_K": {"a": 3.5, "b": 5.3, "c": 4.5}, "isotopically_pure_conductivity_W_per_m_K": 4.5, "conductivity_in_100_nm_grains_W_per_m_K": 3.3, "conductivity_by_axis_within_one_100_nm_grain_W_per_m_K": {"a": 2.8, "b": 3.8, "c": 3.2}, "frequency_below_which_heat_is_carried_in_100_nm_grains_cm-1": {"50%": 87, "90%": 242}, "percent_of_heat_by_the_lowest_three_branches_in_100_nm_grains": 50, "lattice_thermal_diffusivity_mm2_per_s": 1.9, "isochoric_heat_capacity_MJ_per_m3_K": 2.31, "heat_carriers": {"median_free_path_nm": 30, "median_speed_km_per_s": 3.8, "median_lifetime_ps": 7.3, "percent_of_heat_capacity_that_carries_half_the_heat": 0.54}, "frequency_below_which_heat_is_carried_cm-1": {"50%": 73, "90%": 208}, "percent_of_heat_by_frequency_cm-1": {"0 to 50": 25, "50 to 100": 45, "100 to 150": 11, "150 to 200": 7, "200 to 250": 5, "250 to 300": 2, "over 300": 4}, "percent_of_heat_by_branch": {"1": 15, "2": 31, "3": 14, "4": 13, "5": 3, "6": 1, "7 to 84": 23}, "modes_that_carry_the_most_heat": [{"branch": 2, "at": "q = (0, 1/7, 0)", "equivalent_wavevectors": 2, "frequency_cm-1": 42, "speed_km_per_s": 4.8, "lifetime_ps": 43, "percent_of_heat": 5.6}, {"branch": 2, "at": "q = (0, 0, 1/5)", "equivalent_wavevectors": 2, "frequency_cm-1": 34, "speed_km_per_s": 4.8, "lifetime_ps": 50, "percent_of_heat": 4.8}, {"branch": 4, "at": "q = (0, 1/7, 1/5)", "equivalent_wavevectors": 4, "frequency_cm-1": 87, "speed_km_per_s": 7.5, "lifetime_ps": 9.8, "percent_of_heat": 4.8}, {"branch": 3, "at": "q = (0, 1/7, 0)", "equivalent_wavevectors": 2, "frequency_cm-1": 59, "speed_km_per_s": 6.6, "lifetime_ps": 17, "percent_of_heat": 4.2}, {"branch": 2, "at": "q = (1/3, 1/7, 0)", "equivalent_wavevectors": 4, "frequency_cm-1": 51, "speed_km_per_s": 4.5, "lifetime_ps": 20, "percent_of_heat": 3.5}, {"branch": 4, "at": "q = (1/3, 0, 1/5)", "equivalent_wavevectors": 4, "frequency_cm-1": 73, "speed_km_per_s": 6.7, "lifetime_ps": 8.7, "percent_of_heat": 3.0}, {"branch": 3, "at": "q = (0, 0, 1/5)", "equivalent_wavevectors": 2, "frequency_cm-1": 54, "speed_km_per_s": 7.7, "lifetime_ps": 12, "percent_of_heat": 2.9}, {"branch": 3, "at": "q = (1/3, 0, 0)", "equivalent_wavevectors": 2, "frequency_cm-1": 56, "speed_km_per_s": 7.3, "lifetime_ps": 10, "percent_of_heat": 2.6}], "heat_capacity_weighted_anharmonic_linewidth_percent_of_frequency": 2.5, "cubic_forces_at_classical_thermal_displacements_percent_of_harmonic": 15, "four_phonon_percent_of_heat_carrying_phonons_scattering": 7, "tunnelling_percent_of_conductivity": 16}, "ground_state": {"method": "r²SCAN", "program": "dft", "energy_above_hull_meV_per_atom": 54, "magnetic_order": "none"}, "notes_on_the_results": {"notes": ["The conductivity would be 7% higher without four-phonon scattering, and unchanged in the relaxation-time approximation.", "Our own correction for the longest sound waves, which phono3py's mesh samples poorly, gives 16% of the conductivity.", "The grains' walls are taken to scatter every phonon. The conductivity in grains includes 0.72 W/(m K) of tunnelling, which was calculated again with the walls' scattering added to the modes' widths. The values by axis within one grain include tunnelling.", "Tunnelling isn't calculated again for the mean values without four-phonon scattering and with one isotope of each element, but is held at 0.71 W/(m K).", "By the fitted force constants, the lowest optical mode at Γ is 58 cm⁻¹, with 77% of its kinetic energy on Ca (62% on Ca2 and 15% on Ca1) and 15% on N (12% on N2); and the lowest mode of the waves that double the cell, at the zone-boundary point q = (1, 0, 0), is 48 cm⁻¹, with 71% of its kinetic energy on Ca (70% on Ca2), 18% on N (13% on N2) and 11% on Al. A mode can be low because its atoms are heavy, so these shares needn't show which atom is held most loosely.", "A separate calculation of its harmonic spectrum, by frozen waves, found no imaginary mode at its own wavevectors.", "The remaining notes are on the crystal's structure and ground state.", "The crystal lies 54 meV per atom above another structure of this formula, one from the Materials Project in space group P2_1/c."]}, "run_times": {"this_property": ["Drawing of randomly displaced supercells: 2 s on 4 vCPUs (AMD EPYC).", "r²SCAN single point, 54 runs: from 8 s (84 atoms, 3 k-points) to 91 s (140 atoms, 6 k-points) on 16 vCPUs (Intel Xeon), summing to 24 min.", "r²SCAN DFPT permittivity and Born charges with their ground state (28 atoms, 45 k-points, further k-points of its own for the field's response): 86 s on 16 vCPUs (Intel Xeon).", "phono3py and FourPhonon, phonon Boltzmann transport with three-phonon scattering and randomly sampled four-phonon processes, after a fit of force constants to given forces (28 atoms, 210 three-phonon q-points): 5.7 min on 16 vCPUs (AMD EPYC).", "Together these used 8.3 vCPU-hours."]}}